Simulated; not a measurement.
{"formula": "Sr2Ag3In4Sn", "space_group": "P-4m2", "property": "Mössbauer parameters", "of": {"nucleus": "119Sn"}, "method": {"name": "r²SCAN", "program": "dft", "known_error": "In our tests its isomer shifts missed 27 measured ones by 0.12 mm/s on average, and its splittings were typically a quarter off, and too large for tin(II)."}, "notes": ["The parameters are for atoms at rest. Velocities are for the γ ray of 23.87 keV. The splitting has the sign of eQVzz, for the excited level's tabulated quadrupole moment Q of −132 mb (Stone, IAEA, INDC(NDS)-0833, 2021).", "The isomer shift is against CaSnO₃ or SnO₂, from the density at the nucleus by a straight line that is fitted to the measured shifts of 27 sites. How well it ranks similar crystals hasn't been tested.", "Spin–orbit coupling is left out, which can move the gradients at and beside In and Sn. In our tests it moved some heavy elements' by next to nothing, and Bi's in Bi₂Se₃ by over half."], "values": {"sites": {"Sn": {"isomer_shift_mm_per_s": 2.07, "quadrupole_splitting_mm_per_s": 0.56, "Vzz_1e21_V_per_m2": -6.75, "asymmetry": 0, "Vzz_axis": "along c"}}}, "structure": {"cell": {"a": 4.591, "c": 12.351}, "sites": [["Sr", "2g", 0, 0.5, 0.2573], ["Ag", "1a", 0, 0, 0], ["Ag", "2g", 0, 0.5, 0.636], ["In", "1c", 0.5, 0.5, 0.5], ["In", "1d", 0, 0, 0.5], ["In", "2g", 0, 0.5, 0.8559], ["Sn", "1b", 0.5, 0.5, 0]], "relaxed_in": "r²SCAN", "starting_structure": "a calculated one from the Alexandria database"}, "ground_state": {"method": "r²SCAN", "program": "dft", "energy_above_hull_meV_per_atom": 35, "magnetic_order": "none"}, "notes_on_the_results": {"notes": ["By Löwdin's projections, Sn's valence shell holds 1.30 s and 2.77 p electrons, of which the p orbital along the axis of Vzz holds 0.94 electrons, and the two across it 0.92 each on average. These counts move charge from anions to cations, so they compare only between sites with like neighbours, and to about 0.03 electron. In our tests an imbalance of under 0.2 electron followed the gradient poorly. In a few test crystals an s electron was worth about +3.6 mm/s of shift, and a p electron −0.4."]}, "run_times": {"this_property": ["r²SCAN single point with electric field gradients, 2 runs (10 atoms): 14 s (726 k-points) and 36 s (1,568 k-points) on 16 vCPUs.", "r²SCAN single point (10 atoms, 324 k-points): 49 s on 4 vCPUs (Intel Xeon).", "Together these used 17 vCPU-minutes."]}}